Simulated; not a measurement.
{"formula": "Y5InTe4", "space_group": "I4/m", "property": "optical response and colour of a metal", "method": {"name": "r²SCAN+rVV10", "program": "dft", "known_error": "In our tests on 21 metals, its reflectance near 633 nm missed the measured one by 4 percentage points in the median, but by 19 to 28 in copper, TiN and AuAl₂, and in an earlier test by 38 in VN."}, "notes": ["The spectrum is that of independent particles, without local fields or spin–orbit coupling. The free electrons' damping isn't calculated, but taken as 0.1 eV. The transitions between bands are smeared by 0.1 eV, and their lifetimes, which would smooth peaks and dips, are left out.", "A reflectance is a flat surface's at normal incidence, and the colour is that of its mirror reflection in daylight. They and ε are means over polarisations. The film is free-standing and has that mean ε, and the sunlight is AM1.5G. The sphere is far smaller than the wavelength, and a value for a range is a mean over photon energy. The dip is the lowest clear local minimum from 390 to 750 nm, and its place is only rough.", "The lowest plasmon is taken as the first energy at which ε₁ rises through zero with an ε₂ under 2, or under 5 if that zero is sharp. The strongest peak of energy loss can lie far higher. Over 8 eV ε₁ often grazes zero, so the plasmon can be many eV wide, and another zero could have counted. Its energy hasn't been tested against measurement."], "values": {"unscreened_plasma_energy_of_free_electrons_eV": 3.5, "least_unscreened_plasma_energy_over_polarisations_eV": 3.33, "polarisation_of_plasmon_and_onset": "along c", "lowest_plasmon_eV": 15.5, "interband_onset_eV": null, "reflectance_percent": {"450 nm": 29, "550 nm": 36, "633 nm": 38, "650 nm": 39}, "permittivity_at_633_nm": {"ε1": 2.0, "ε2": 9.9}, "dip_in_reflectance": {"wavelength_nm": 400, "reflectance_percent": 27}, "interband_ε2": {"0.5 eV": 22, "0.75 eV": 9.3, "1 eV": 7.4, "1.25 eV": 12, "1.5 eV": 12, "2 eV": 9.6, "3 eV": 5.8, "5 eV": 7.7}, "colour_CIELAB": {"L*": 66, "a*": 0, "b*": 9, "C*": 9}, "sunlight_absorbed_by_an_opaque_piece_percent": 58, "daylight_through_a_10_nm_film_percent": 45, "width_of_hyperbolic_range_eV": 0.0, "absorption_of_a_small_sphere_in_water_um2_per_um3": {"400 to 700 nm": 21, "700 to 1350 nm": 10}, "mean_interband_ε2_from_800_to_2500_nm": 11}, "structure": {"cell": {"a": 9.756, "c": 6.146}, "sites": [["Y", "2a", 0, 0, 0], ["Y", "8h", 0.2099, 0.4021, 0], ["In", "2b", 0, 0, 0.5], ["Te", "8h", 0.0959, 0.6973, 0]], "relaxed_in": "r²SCAN+rVV10", "starting_structure": "a calculated one from the Alexandria database"}, "ground_state": {"method": "r²SCAN+rVV10", "program": "dft", "energy_above_hull_meV_per_atom": 0, "magnetic_order": "none"}, "notes_on_the_results": {"notes": ["The free electrons' plasma energy is 3.50 eV (3.3 across c and 3.8 along c). The plasmon is given for light polarised along c, where the crystal conducts best. That polarisation's ε₁ first rises through zero at 1.04 eV, but with an ε₂ of 8.7 that is too damped to count as a plasmon. The lowest zero that is sharp, or has little loss, is the plasmon at 15.50 eV.", "Up to 8 eV, the mean ε₂ of the transitions between bands has local peaks of 13 at 1.4 eV and 8.5 at 5.4 eV. For light polarised along c, the ε₂ of the transitions between bands is already over 1 at 0.3 eV, the lowest energy that is looked at, so no onset is given. A clear window, in which it stays under 1 just above the plasmon, is looked for only where the plasmon lies under 5 eV.", "At 633 nm, depending on the polarisation, it reflects 39% across c and 37% along c, a contrast of 2 points.", "Between 0.5 and 5 eV, a small sphere of it in water absorbs with its most prominent peak at 0.98 eV, where its cross-section for each volume is 12 μm² per μm³ and ε is −2.2 + 8.5i. By 5 eV that cross-section has risen further, to 39. The sphere's plasmon needs ε₁ near −3.5 and a small ε₂.", "From 6.11 eV to 6.28 eV, ε₁ is negative for one polarisation and positive for another. But to count as hyperbolic it has to be larger in size than ε₂ in both, and no such range is 0.05 eV wide. Within that stretch it comes nearest at 6.20 eV, where ε is 0.58 + 8.2i across c and −0.63 + 8.3i along c."]}, "run_times": {"this_property": ["r²SCAN+rVV10 single point with independent-particle optics (10 atoms, 256 k-points, 128-point k-mesh for the optics, 174 bands, k·p interpolation between the k-points): 23 s on 16 vCPUs (AMD EPYC)."]}}